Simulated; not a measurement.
{"formula": "PtSnTe4", "space_group": "P2/m", "property": "band gap", "method": {"name": "HSE06, without phonons or spin–orbit coupling, but for the values that name the coupling", "program": "dft", "known_error": "In our tests HSE06 closed several narrow gaps, of up to 0.3 eV, and an optical one of 0.75 eV. A zero can also be false where the real crystal has a lower symmetry."}, "notes": ["The calculation keeps the crystal's symmetry, so it could miss a gap that needs orbitals or charges to order, or atoms to pair."], "caution": "The crystal's structure or ground state is in some doubt; see the notes after the results.", "structure": {"cell": {"a": 7.093, "b": 4.107, "c": 5.828, "beta": 91.1}, "sites": [["Pt", "1a", 0, 0, 0], ["Sn", "1e", 0.5, 0.5, 0], ["Te", "2m", 0.3141, 0, 0.2809], ["Te", "2n", 0.1399, 0.5, 0.7507]], "relaxed_in": "r²SCAN+rVV10", "starting_structure": "a calculated one from the Open Quantum Materials Database"}, "values": {"band_gap_eV": 0.0, "band_gap_with_spin_orbit_eV": 0.0}, "ground_state": {"method": "r²SCAN+rVV10", "program": "dft", "energy_above_hull_meV_per_atom": 21, "band_gap_eV": 0.0, "band_gap_with_spin_orbit_eV": 0.0, "magnetic_order": "none"}, "notes_on_the_results": {"notes": ["When HSE06 is made self-consistent with spin–orbit coupling, there is still no gap.", "The remaining notes are on the crystal's structure and ground state.", "The crystal's relaxation moved far from the starting structure."]}, "run_times": {"this_property": ["HSE06 single point with band energies (6 atoms, 96 k-points, bands at 6 k-points): 26 s on 16 vCPUs (Intel Xeon).", "HSE06 single point (6 atoms, 96 k-points): 20 s on 16 vCPUs (Intel Xeon).", "r²SCAN+SOC single point with band energies (6 atoms, 168 k-points, with a search for the band edges over many further k-points): 42 s on 16 vCPUs (Intel Xeon).", "HSE06+SOC single point with band energies (6 atoms, 96 k-points, bands at 4 k-points): 4.6 min on 16 vCPUs (Intel Xeon).", "r²SCAN single point, 2 runs (6 atoms): 9 s (60 k-points) and 37 s (504 k-points) on 4 vCPUs (Intel Xeon).", "r²SCAN single point with band energies (6 atoms, 280 k-points, bands at 372 k-points): 14 s on 16 vCPUs (Intel Xeon).", "Together these used 1.7 vCPU-hours."]}}